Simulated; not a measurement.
{"formula": "Ti2TaSn", "space_group": "Cmcm", "property": "plasma frequency and Fermi velocity", "method": {"name": "r²SCAN", "program": "The DFT code and BoltzTraP2 26.3.1", "known_error": "In our tests on 28 metals, its plasma frequencies missed the measured ones by 13% in the median and were mostly too high, most of all in the magnets Fe and FeSn, at 1.7 and 2.6 times the measured."}, "notes": ["BoltzTraP2 interpolated the bands from 625 irreducible k-points. The sums over the Fermi surface are at 300 K, without spin–orbit coupling. The plasma frequency is Drude's, unscreened. All electrons are taken to have one mean free path λ, which isn't calculated. Correlations that make electrons heavier are left out."], "caution": "The crystal's structure or ground state is in some doubt; see the notes after the results.", "structure": {"cell": {"a": 6.264, "b": 9.669, "c": 4.726}, "sites": [["Ti", "8g", 0.2458, 0.1028, 0.25], ["Ta", "4c", 0, 0.3693, 0.25], ["Sn", "4c", 0, 0.8417, 0.25]], "relaxed_in": "r²SCAN", "starting_structure": "a calculated one, made by putting other elements into a structure from the Materials Project or the Crystallography Open Database and relaxing it with the learned potential PET-OMat"}, "values": {"plasma_frequency_eV": 3.07, "rms_fermi_velocity_1e5_m_per_s": 2.72, "resistivity_times_mean_free_path_1e-16_ohm_m2": 15.0, "lowest_plasma_frequency_eV": 2.83, "highest_plasma_frequency_eV": 3.39, "resistivity_times_mean_free_path_along_best_axis_1e-16_ohm_m2": 12.7, "resistivity_times_mean_free_path_along_worst_axis_1e-16_ohm_m2": 16.5}, "ground_state": {"method": "r²SCAN", "program": "dft", "energy_above_hull_meV_per_atom": 0, "magnetic_order": "none"}, "notes_on_the_results": {"notes": ["The plasma frequency is 3.39 eV along b, 2.97 along a and 2.83 along c, with a root mean square of 3.07. On their own k-mesh, these sums have 0.87 states per eV and atom at the Fermi level.", "The resistivity times λ is 12.7 × 10⁻¹⁶ Ω m² along b, 16.5 along c and 16.5 along a, with a harmonic mean of 15.0.", "The remaining notes are on the crystal's structure and ground state.", "Learned potentials relaxed some other structures of this formula and put them higher, and DFT didn't calculate them, so one may still be lower."]}, "run_times": {"this_property": ["r²SCAN single point with band energies (8 atoms, 336 k-points, bands at 97 k-points): 22 s on 4 vCPUs (AMD EPYC).", "r²SCAN single point with band energies, 4 runs (8 atoms, 336 k-points): from 8 s (bands at 320 k-points) to 16 s (bands at 625 k-points) on 16 vCPUs (AMD EPYC), summing to 45 s.", "BoltzTraP2, band interpolation and Boltzmann transport, 3 runs (8 atoms, 8 bands): from 4 s (97 irreducible k-points) to 4 s (625 irreducible k-points) on 4 vCPUs (AMD EPYC), summing to 12 s.", "Together these used 14 vCPU-minutes."]}}